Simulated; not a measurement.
{"material": "amorphous Fe₇₄Si₁₄Zr₁₂", "nominal_atomic_percent": {"Fe": 74.0, "Si": 14.0, "Zr": 12.0}, "how_its_cells_were_made": "The learned potential PET-OMat-S 1.0 cooled 4 melts of about 100 atoms (starting temperature 1900 K) at 21 K/ps, with its pressure corrected to DFT's, to 45% of their starting temperature, and then to 300 K in a few ps. VASP, in r²SCAN at one k-point, with collinear spin from a ferromagnetic start, then relaxed each glass's atoms and volume at 0 K. So fast a quench leaves more disorder than a real glass has, and the composition may really crystallise or unmix.", "cell": "Number 4 of 4. One cell's values scatter about the glass's.", "atoms_in_the_cell": {"Fe": 74, "Si": 14, "Zr": 12}, "structure": {"method": "A learned potential's quench, relaxed in r²SCAN by VASP.", "cubic_cell_side_angstrom": 10.958, "positions_angstrom": {"Fe": [[0.98, 8.67, 0.45], [1.62, 2.71, 7.24], [10.57, 2.87, 8.91], [8.01, 8.37, 6.6], [5.45, 3.32, 4.83], [3.17, 2.77, 3.66], [10.85, 2.36, 0.35], [7.62, 1.83, 5.37], [8.58, 6.12, 10.22], [0.55, 4.6, 10.62], [2.24, 6.79, 4.46], [3.76, 5.03, 3.22], [2.99, 4.54, 5.64], [6.51, 10.36, 7.61], [8.4, 2.04, 10.82], [0.56, 5.38, 5.87], [9.2, 9.8, 8.26], [1.08, 10.8, 1.64], [8.19, 10.93, 3.6], [10.95, 8.04, 5.26], [8.79, 10.58, 5.92], [0.61, 6.72, 9.68], [1.55, 7.4, 7.08], [4.73, 9.5, 9.44], [1.63, 8.71, 3.17], [8.28, 8.57, 1.12], [9.23, 6.31, 5.48], [6.84, 3.56, 7.19], [2.7, 0.27, 3.94], [0.91, 0.63, 8.63], [2.43, 10.09, 10.14], [9.58, 3.68, 6.61], [3.01, 5.28, 10.04], [7.57, 0.05, 1.33], [0.17, 9.8, 6.84], [6.6, 6.75, 0.75], [3.56, 2.04, 5.82], [2.06, 1.31, 10.9], [4.65, 0.5, 0.06], [9.71, 2.01, 4.42], [5.73, 1.49, 6.63], [5.48, 5.32, 6.34], [4.49, 7.49, 10.85], [4.28, 3.08, 10.65], [0.61, 9.03, 9.03], [6.63, 8.89, 2.91], [10.53, 1.32, 6.6], [1.4, 4.96, 8.11], [4.19, 3.57, 7.76], [6.87, 7.05, 4.9], [2.31, 9.14, 5.43], [0.01, 6.46, 3.52], [10.4, 6.48, 0.93], [2.39, 3.68, 1.21], [4.81, 7.27, 2.42], [10.87, 4.27, 2.07], [8.77, 8.54, 4.18], [6.78, 4.23, 0.53], [7.74, 5.97, 7.39], [10.37, 8.68, 2.27], [9.92, 7.53, 7.83], [5.99, 9.3, 0.62], [1.06, 2.61, 5.01], [1.91, 0.46, 6.29], [4.97, 3.25, 2.17], [8.25, 3.91, 9.22], [6.57, 9.84, 5.23], [6.14, 2.4, 9.29], [9.79, 0.98, 2.07], [0.97, 2.06, 2.66], [2.84, 7.65, 9.21], [7.63, 4.5, 5.06], [4.4, 8.98, 4.18], [6.06, 5.25, 3.2]], "Si": [[10.0, 5.26, 8.38], [4.53, 6.65, 4.69], [6.26, 1.93, 0.75], [3.49, 5.91, 7.67], [4.6, 5.27, 0.95], [9.18, 4.23, 0.51], [9.77, 8.15, 10.28], [2.55, 9.59, 7.77], [3.29, 1.39, 1.84], [9.95, 4.35, 4.25], [4.29, 10.65, 5.9], [2.16, 3.13, 9.49], [1.56, 4.57, 3.63], [6.85, 0.06, 9.97]], "Zr": [[3.82, 0.98, 8.49], [5.75, 5.35, 9.28], [7.89, 2.91, 2.71], [8.42, 6.14, 2.6], [8.37, 1.43, 8.08], [3.56, 9.59, 1.61], [4.98, 8.1, 7.0], [0.08, 10.67, 4.23], [5.49, 0.74, 3.44], [10.03, 10.76, 10.67], [7.23, 8.26, 9.31], [2.09, 6.47, 1.47]]}}, "density": {"method": "The volume that VASP's r²SCAN gave after the learned potential's quench.", "known_error": "Against 31 measured amorphous metals it was 3% high on average, and its root-mean-square error in a change was 9%.", "g_per_cm3": 7.09}}